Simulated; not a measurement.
{"formula": "Li5OsO6", "space_group": "C2/m", "property": "altermagnetism and spin splitting", "method": {"name": "r²SCAN", "program": "dft", "known_error": "Its classing of a given order agreed with a second analysis for all 137 antiferromagnets in our tests, so it is as sure as the calculated order and structure."}, "notes": ["These values belong to the calculated collinear order, which may well not be the real one, and another order would have others.", "In the calculated order, spins are opposed in all of the Os–Os pairs at 4.97 Å and in none at 5.02 Å. The real crystal's pattern can be another.", "The values leave out spin–orbit coupling.", "The remaining notes are on the crystal's structure and ground state.", "The magnetic orders were compared without spin–orbit coupling, which is strong on Os, and can change which is lowest.", "r²SCAN can choose the wrong magnetic order, or give one to a crystal that really has none."], "caution": "The crystal's structure or ground state is in some doubt; see the notes after the results.", "structure": {"cell": {"a": 5.012, "b": 8.714, "c": 4.972, "beta": 109.59}, "sites": [["Li", "2a", 0, 0, 0], ["Li", "4g", 0, 0.3164, 0], ["Li", "4h", 0, 0.1706, 0.5], ["Os", "2d", 0, 0.5, 0.5], ["O", "4i", 0.2734, 0, 0.7253], ["O", "8j", 0.2329, 0.3452, 0.7372]], "relaxed_in": "r²SCAN", "starting_structure": "a calculated one from the Materials Project"}, "values": {"is_altermagnet": false, "largest_spin_moment_within_a_sphere_μB": 0.41}, "ground_state": {"method": "r²SCAN", "program": "dft", "energy_above_hull_meV_per_atom": 0, "magnetic_order": "antiferromagnetic"}, "notes_on_the_results": {"notes": ["It isn't an altermagnet, since a translation takes one spin's atoms to the other's, which makes the two spins' bands the same at every k-point. None of the orders that were searched is one.", "The remaining notes are on the crystal's structure and ground state.", "Without a U, the gap in r²SCAN of a compound with moments on an open d shell can be several times too narrow."]}}